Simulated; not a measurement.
{"formula": "MgSc2Ta3N6", "space_group": "C2/m", "property": "plasma frequency and Fermi velocity", "method": {"name": "r²SCAN", "program": "The DFT code and BoltzTraP2 26.3.1", "known_error": "In our tests on 28 metals, its plasma frequencies missed the measured ones by 13% in the median and were mostly too high, most of all in the magnets Fe and FeSn, at 1.7 and 2.6 times the measured."}, "notes": ["BoltzTraP2 interpolated the bands from 1241 irreducible k-points. The sums over the Fermi surface are at 300 K, without spin–orbit coupling. The plasma frequency is Drude's, unscreened. All electrons are taken to have one mean free path λ, which isn't calculated. Correlations that make electrons heavier are left out."], "values": {"plasma_frequency_eV": 3.79, "rms_fermi_velocity_1e5_m_per_s": 4.71, "resistivity_times_mean_free_path_1e-16_ohm_m2": 17.4, "lowest_plasma_frequency_eV": 2.84, "highest_plasma_frequency_eV": 4.69, "resistivity_times_mean_free_path_along_best_axis_1e-16_ohm_m2": 12.0, "resistivity_times_mean_free_path_along_worst_axis_1e-16_ohm_m2": 28.1}, "structure": {"cell": {"a": 5.336, "b": 9.288, "c": 5.468, "beta": 108.85}, "sites": [["Mg", "2a", 0, 0, 0], ["Sc", "4g", 0, 0.3342, 0], ["Ta", "2d", 0, 0.5, 0.5], ["Ta", "4h", 0, 0.154, 0.5], ["N", "4i", 0.2471, 0, 0.7578], ["N", "8j", 0.2494, 0.3341, 0.7397]], "relaxed_in": "r²SCAN", "starting_structure": "a calculated one from the Alexandria database"}, "ground_state": {"method": "r²SCAN", "program": "dft", "energy_above_hull_meV_per_atom": 112, "magnetic_order": "none"}, "notes_on_the_results": {"notes": ["The plasma frequency is 4.69 eV at 6° from the normal to the bc plane, 3.61 along b and 2.84 at 6° from c, with a root mean square of 3.79. On their own k-mesh, these sums have 0.26 states per eV and atom at the Fermi level.", "The resistivity times λ is 12.0 × 10⁻¹⁶ Ω m² at 6° from the normal to the bc plane, 18.7 along b and 28.1 at 6° from c, with a harmonic mean of 17.4."]}, "run_times": {"this_property": ["r²SCAN single point with band energies, 5 runs (12 atoms, 360 k-points): from 11 s (bands at 320 k-points) to 24 s (bands at 1,241 k-points) on 16 vCPUs, summing to 81 s.", "BoltzTraP2, band interpolation and Boltzmann transport, 3 runs (12 atoms, 5 bands): from 5 s (476 irreducible k-points) to 9 s (1,241 irreducible k-points) on 4 vCPUs (Intel Xeon), summing to 20 s.", "Together these used 23 vCPU-minutes."]}}